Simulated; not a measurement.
{"formula": "ZnInGaO4", "space_group": "R3m", "property": "point defect", "of": {"defect": "Si on O's site", "site": ["O", "3a", 0, 0, 0.9235]}, "method": {"name": "HSE06 supercell at one k-point, with the atoms relaxed from where r²SCAN left them after a search in PBEsol, and corrected for its size, with r²SCAN's changes of energy in a larger supercell of 175 atoms", "program": "VASP 6.6.1, with our DFT code for the band gap and the permittivities, and pydefect 0.10.1 for the correction", "known_error": "This sort of defect wasn't checked systematically, but donors' levels deeper than 0.1 eV were 0.3 eV from measured ones on average, and anion vacancies' 0.5 eV; those tests had no larger supercell and no relaxation in the hybrid. This method failed a later check on impurities of many sorts, though it would have passed without the cases in Ge. It missed 11 of 52 measured levels, and we allowed at most a fifth. With each missed one put at a band edge, it was off by 17% of the gap on average, and a guess of mid-gap by 24%. That leaves out 54 more, which it hadn't settled or hadn't been run for. Of the 33 in hosts other than Ge it missed 2, and was off by 9%, against that guess's 24%."}, "notes": ["The remaining notes are on the crystal's structure and ground state.", "The gap of an oxide of Zn, Cd, In or tetravalent Sn in r²SCAN is often half the real one."], "caution": "Some of these results are doubtful; see the notes after them.", "structure": {"cell": {"a": 3.311, "c": 25.764}, "sites": [["Zn", "3a", 0, 0, 0], ["In", "3a", 0, 0, 0.2157], ["Ga", "3a", 0, 0, 0.4316], ["O", "3a", 0, 0, 0.0977], ["O", "3a", 0, 0, 0.3553], ["O", "3a", 0, 0, 0.5074], ["O", "3a", 0, 0, 0.9235]], "relaxed_in": "r²SCAN", "starting_structure": "a calculated one from the Materials Project"}, "values": {"host_band_gap_eV": 3.03, "stable_charges": null, "transition_levels": [{"charges": "+4/+3", "above_valence_band_eV": null, "below_conduction_band_eV": null}, {"charges": "+3/+2", "above_valence_band_eV": null, "below_conduction_band_eV": null}, {"charges": "+2/+1", "above_valence_band_eV": null, "below_conduction_band_eV": null}, {"charges": "+1/0", "above_valence_band_eV": null, "below_conduction_band_eV": null}]}, "ground_state": {"method": "r²SCAN", "program": "our DFT code", "energy_above_hull_meV_per_atom": 22, "magnetic_order": "none"}, "notes_on_the_results": {"notes": ["Charges from +4 to −2 were calculated, in a supercell of 63 atoms whose images lie 9.9 Å apart. There, at one mean-value k-point, away from Γ, VASP relaxed 101 defect structures with PBEsol, and then, with r²SCAN, the best at each charge that the defect held. A relaxation stops, often at its first step in the second functional, once it is predicted to gain under 4 meV more in the first or 8 meV in the second, and that gain is counted. One that runs out of steps may have up to 50 meV left. The size correction (after Kumagai and Oba) uses a static permittivity of 9.4 to 13.0 by axis. Each of three sites of O had its own search through the charges. The numbers here are for the site O4, on which the defect costs least in r²SCAN, to within 0.05 eV, at a charge of +2. Of the four sites that O has, only three were calculated.", "VASP then relaxed the perfect cell and eight of the defect's structures in HSE06, on the same lattice. The perfect cell's atoms moved by up to 0.02 Å, which gained 0.02 eV, and the defect's structures were given the same moves beforehand. The valence-band top is the perfect cell's highest level, moved by r²SCAN's step from its k-point to the true top. The gap of 3.03 eV is HSE06's by our DFT code on r²SCAN's structure, plus the 0.02 eV by which relaxing widened it at the cell's k-point.", "With r²SCAN, VASP also relaxed the states that are stable or nearly so in a larger supercell, of 175 atoms whose images lie 12.8 Å apart, and corrected them likewise. That changed their energies by −0.02 eV at +4 and +0.21 eV at +2. HSE06 wasn't run in that cell, and its energies at those charges are given the same changes.", "As the Fermi level rises through the gap, the defect's charge seems to go from +4 to +3, then +2, then +1, then 0. (+4/+3) isn't settled: at a charge of +3, no state was found that holds its electron, but with a calculated band mass of 0.23 free-electron masses that would be bound too tightly for a hydrogen-like model. (+3/+2) isn't settled: at a charge of +3, no state was found that holds its electron, but with a calculated band mass of 0.23 free-electron masses that would be bound too tightly for a hydrogen-like model. (+2/+1) isn't settled: at a charge of +2, a further electron may well be held like the one before it, but this method can't show by how much. (+1/0) isn't settled: at a charge of +1, a further electron may well be held like the one before it, but this method can't show by how much. It isn't known whether the defect can turn negative.", "Counting from the valence-band top, the study from r²SCAN's energies, in HSE06's gap of 3.01 eV on r²SCAN's structure, has (+4/+3) not settled; (+3/+2) not settled; (+2/+1) not settled; (+1/0) not settled. Not all of that study's levels are settled.", "At a charge of +4, it has 4 O at 1.62 to 1.68 Å, where O had 1 Zn at 1.98 Å and 3 In at 2.18 Å (of which 1 Zn is now 5.17 Å away and 3 In are now 2.77 to 3.64 Å away), and lies 3.1 Å off the site, and one In atom has moved 1.4 Å off its site.", "At a charge of +2 it can rearrange, but the best such structure that was found misses being stable by 0.43 eV where it comes nearest: it has 3 O at 1.63 to 1.68 Å and 1 In at 2.34 Å, where O had 1 Zn at 1.98 Å and 3 In at 2.18 Å (of which 1 Zn is now 2.90 Å away and 2 In are now 3.74 to 3.98 Å away), and lies 2.4 Å off the site, and one In atom has moved 0.9 Å off its site.", "The defect's own relaxation in HSE06 gained 0.02 eV at +4, 0.04 eV at +3, 0.05 eV at +2, 0.04 eV at +1, 0.04 eV at 0, 0.03 eV at −1 and 0.02 eV at −2.", "The levels on the other sites are only for information, and are from r²SCAN's energies in the first supercell, counted from HSE06's valence-band top. On O1 it costs 1.40 eV more in mid-gap, and has (+4/+2) at 2.26 eV; (+2/+1) not settled; (+1/0) not settled. On O2 it costs 0.62 eV more in mid-gap, and has (+4/+3) not settled; (+3/+2) not settled; (+2/+1) not settled; (+1/0) not settled, though that isn't settled. On O2 the levels aren't settled, since at a charge of +4 and +2 the whole cell rearranged. Started from the same rearrangement, the perfect supercell gains nothing that matters in PBEsol, so the rearrangement is the defect's own, and reaches too far for this cell. So a lower state on another site may have been missed.", "These further numbers aren't settled. Another state at a charge of +3 isn't counted, since some of the charge is in a band. If it is counted, then by HSE06's own states, at +4, +3, +2, +1, 0, −1 and −2, (+4/+3) lies 0.15 eV below the conduction-band bottom, (+3/+2) lies 0.09 eV inside the conduction band, (+1/0) lies 0.25 eV inside the conduction band and (+2/+1) lies 1.08 eV inside the conduction band. The energy of so spread an electron depends on the cell. At its one k-point, the perfect crystal's lowest empty level lies 0.98 eV above the conduction-band bottom, and the electron gains up to 0.18 eV by exchange with itself.", "No charge more positive than +4 was calculated, though it may reach one, so a level may be missing. At a charge of +4 it has moved so far that it is really an interstitial beside a vacancy. Only the nearest neighbours are listed, so longer bonds may be left out. An element's sites are numbered in the order in which the structure lists them.", "HSE06 often makes so wide a gap too narrow, by a few tenths of an eV or, in the widest, by over 2 eV, so levels may lie further from one edge or both than is given, and one just inside the true gap may be missed.", "This defect has settled charges or levels only in r²SCAN, so no other functional confirms them."]}, "run_times": {"this_property": ["Our DFT code, r²SCAN single point (7 atoms, 121 k-points): 4 s on 4 vCPUs (AMD EPYC).", "Our DFT code, HSE06 single point with band energies (7 atoms, 121 k-points, bands at 3 k-points): 31 s on 16 vCPUs (AMD EPYC).", "Our DFT code, r²SCAN single point with band energies (7 atoms, 432 k-points, bands at 4 k-points): 5 s on 4 vCPUs (AMD EPYC).", "Our DFT code, r²SCAN DFPT Γ-point phonons, permittivity and Born charges with their ground state (7 atoms, 256 k-points, further k-points of its own for the field's response): 15 s on 16 vCPUs (AMD EPYC).", "pydefect, finite-size charge corrections, 112 runs: 2 to 4 s each on 4 vCPUs, summing to 4.9 min.", "Its runs, timed or not, include those on the perfect crystal, and the semilocal search for the defect's structures."]}}